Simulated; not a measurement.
{"formula": "YAc3O6", "space_group": "R-3", "property": "electric field gradients and quadrupole couplings", "method": {"name": "r²SCAN", "program": "dft", "known_error": "In our tests on 74 crystals, 83 quadrupole couplings of various elements lay typically 10% from the measured ones, and within 25% four times in five, though small ones can be far off."}, "notes": ["The gradients are for atoms at rest. Vzz is the tensor's principal value of largest size. A coupling is the size of eQVzz/h, for the isotope's tabulated quadrupole moment Q (Stone, IAEA, INDC(NDS)-0833, 2021). A site's number counts its element's sites in the structure's order.", "We haven't compared a gradient at Ac with measurement, so the known error doesn't cover it.", "The values leave out spin–orbit coupling.", "The remaining notes are on the crystal's structure and ground state.", "The gap in r²SCAN is typically 20 to 30% too narrow, by our tests."], "caution": "Some of these results are doubtful; see the notes after them.", "values": {"sites": {"Y1": {"Vzz_1e21_V_per_m2": -6.05, "asymmetry": 0.0}, "Y2": {"Vzz_1e21_V_per_m2": 9.24, "asymmetry": 0.0}, "Ac": {"Vzz_1e21_V_per_m2": -26.9, "asymmetry": 0.31}, "O1": {"Vzz_1e21_V_per_m2": 1.46, "asymmetry": 0.9, "Vzz_axis": "at 61° to its shortest bond (to Y)", "isotope": "17O", "quadrupole_coupling_size_MHz": 0.902, "highest_NQR_line_MHz": 0.243}, "O2": {"Vzz_1e21_V_per_m2": 1.12, "asymmetry": 0.62, "Vzz_axis": "at 49° to its shortest bond (to Y)", "isotope": "17O", "quadrupole_coupling_size_MHz": 0.696, "highest_NQR_line_MHz": 0.196}}}, "structure": {"cell": {"a": 10.468, "c": 12.052}, "sites": [["Y", "3a", 0, 0, 0], ["Y", "3b", 0, 0, 0.5], ["Ac", "18f", 0.0392, 0.2663, 0.207], ["O", "18f", 0.0267, 0.1821, 0.8812], ["O", "18f", 0.0309, 0.2081, 0.4069]], "relaxed_in": "r²SCAN", "starting_structure": "a calculated one from the Alexandria database"}, "ground_state": {"method": "r²SCAN", "program": "dft", "energy_above_hull_meV_per_atom": 23, "magnetic_order": "none"}, "notes_on_the_results": {"notes": ["By Löwdin's projections, O1's p orbital along the axis of Vzz holds 1.63 electrons, and the two across it 1.64 each on average; O2's p orbital along the axis of Vzz holds 1.63 electrons, and the two across it 1.64 each on average. These counts move charge from anions to cations, so they compare only between sites with like neighbours, and to about 0.03 electron. In our tests an imbalance of under 0.2 electron followed the gradient poorly.", "Where the asymmetry is near 1, Vzz's sign and axis say little.", "The remaining notes are on the crystal's structure and ground state.", "Learned potentials relaxed some other structures of this formula and put them higher, and DFT didn't calculate them, so one may still be lower."]}, "run_times": {"this_property": ["r²SCAN single point with electric field gradients (20 atoms, 108 k-points): 13 s on 16 vCPUs (Intel Xeon).", "r²SCAN single point (20 atoms, 108 k-points): 8 s on 16 vCPUs (AMD EPYC).", "Together these used 5.6 vCPU-minutes."]}}